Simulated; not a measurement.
{"formula": "Ni2PtIn", "space_group": "P4/mmm", "property": "magnetic ground state among collinear orders", "method": {"name": "r²SCAN", "program": "dft", "known_error": "On metals of V to Ni other than oxides and halides in our tests, it told rightly whether a magnet has a net moment or is an antiferromagnet in 82 of 96, made strong magnets' net moments 14% too large on average, and gave moments to 13 of 22 that have no magnetic order. Its competing phases and elements may have used any of our builds. Put on one zero, their energies agreed within 0.13 meV per atom in nine of ten, but about one magnetic run in fifty ended in another state."}, "notes": ["The moments are spins alone, and a site's is that within a sphere whose radius is about 0.4 of its atom's shortest bond.", "The values with spin–orbit coupling rest on a further run, with no atom moved and the spins started along c. All the others leave it out.", "Moments that are too large can reverse the polarisation's sign, as they do in iron.", "In our tests r²SCAN made most magnetic metals' net moments too large, a few by over half. A weak moment can be several times too large, and even a large one may not be real."], "caution": "Some of these results are doubtful; see the notes after them.", "values": {"magnetic_order": "ferromagnetic", "kind_of_order_is_decided_in_this_method": true, "net_moment_μB_per_formula_unit": 0.94, "magnetisation_T": 0.2, "site_moments_μB": {"Ni": 0.5, "Pt": 0.09}, "spin_polarisation_at_fermi_level_percent": -55, "with_spin_orbit": {"sizes_of_spin_moments_μB": {"Ni": 0.5}, "net_spin_moment_μB_per_formula_unit": 0.94}, "without_it_on_the_same_k_points": {"sizes_of_spin_moments_μB": {"Ni": 0.51}, "net_spin_moment_μB_per_formula_unit": 0.95}, "list_of_orders": [{"order": "parallel spins", "energy_meV_per_magnetic_atom": 0}, {"order": "spins opposed in none of the Ni–Ni pairs at 2.73 Å, half at 3.73 Å and none at 3.87 Å", "energy_meV_per_magnetic_atom": 12.5}, {"order": "spins opposed in none of the Ni–Ni pairs at 2.73 Å, all at 3.73 Å and none at 3.87 Å (0.3 μB on Ni)", "energy_meV_per_magnetic_atom": 28}, {"order": "spins opposed in half of the Ni–Ni pairs at 2.73 Å, none at 3.73 Å and half at 3.87 Å (0.3 μB on Ni)", "energy_meV_per_magnetic_atom": 30}]}, "structure": {"cell": {"a": 3.867, "c": 3.731}, "sites": [["Ni", "2e", 0, 0.5, 0.5], ["Pt", "1a", 0, 0, 0], ["In", "1c", 0.5, 0.5, 0]], "relaxed_in": "r²SCAN", "starting_structure": "a calculated one from the Alexandria database"}, "ground_state": {"method": "r²SCAN", "program": "dft", "energy_above_hull_meV_per_atom": 85}, "notes_on_the_results": {"notes": ["By their coarse meshes of k-points, the list's energies can be several meV off.", "The polarisation is averaged over about 0.1 eV, and is negative since it favours the minority spin.", "This is the lowest state found from 11 collinear starts. The list's distances and energies, per Ni, are from rougher runs with fewer k-points, on the structure relaxed from parallel spins. With the two compared states relaxed and with the full k-points, the best other state of short period (spins opposed in none of the pairs at 2.73 Å, all at 3.73 Å and none at 3.87 Å) lies 27 meV per Ni higher. An order that turns over less often, as with two layers up and two down, or unevenly, as with one spin in four, lies closer to parallel spins, at +13.5 meV per Ni with the full k-points, but isn't counted as the best other state. The list leaves out further states, from +32 up."]}}